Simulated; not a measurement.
{"subject": "a clean grain boundary", "material": "Ta (bcc)", "boundary": "Σ31 (7-32)[11-2] symmetric tilt boundary", "method": "Plane-wave PAW DFT in our DFT code, at 0 K, without vibrations or spin–orbit coupling. The cell is a periodic bicrystal of 62 atoms, with two equivalent boundaries about 13 Å apart. r²SCAN relaxed its atoms (to 0.01 eV/Å, from a shaken start in place of the program's test for saddles) and its third vector, with the other two held at r²SCAN's bulk lattice. The boundary's energy is the bicrystal's excess over the perfect crystal, on the same k-points in the plane. The work of separation is the energy to part one boundary into two faces in the same repeat, so it has no plastic work and no larger reconstruction. The faces are as the cut leaves them, and may keep part of the boundary. r²SCAN relaxed the faces on a coarser mesh, and their energy is on the bicrystal's. The values in PBEsol and RPBE are single points on r²SCAN's structures, scaled evenly to each method's own bulk volume. The bicrystal's mesh has 78 k-points, a Gaussian smearing of 0.15 eV is extrapolated to none, and the smooth cutoff's middle is 450 eV in r²SCAN, 450 eV in PBEsol and 450 eV in RPBE. The search for lower electronic states was on for these energies.", "search": "Potentials only proposed the structures. 3,827 trials, many with annealing, varied the grains' slide and the boundary's number of atoms, in repeats of up to 2 coincidence cells. Most ran on the learned potential NEP89, and the learned potential PET-MAD ranked the best. The first two searches, which were independent, ended on the same energy. r²SCAN relaxed 3 candidates, and this is the lowest that ended soundly, or the simplest within 0.003 J/m² plus 0.7% of it. The cut is the weakest that the potential found among 49 flat and wavy ones.", "lab_check": "This sort missed its lab check, of clean boundaries in metals. The median of three of our higher-energy boundaries stood for a polycrystal. The energies were measured hot, and ours are at 0 K. Works of separation are unchecked.", "our_tests": "These are of samples from all our crystals. Of 62 boundaries searched again, about three times as long and from other seeds, 4 fell by 3 to 5% in energy and no other by over 1%. In 30, grains 1.7 times as thick changed the energy by 1.3% on average (at most 6.5%), and the excess volume by 0.03 Å (10% of its mean). Relaxing 13 again, with no symmetry and the program's own tolerances and test for saddles, left 12 within 0.5%, while one grain of the other transformed. On six, VASP's r²SCAN was within 3% of our DFT code's in the work of separation, and in the energy within 4%, or 0.003 J/m² for a twin of 0.02.", "geometry": {"relation": "The upper grain is the lower one turned by 180° about the boundary's normal.", "disorientation_deg": 52.2, "lower_grain's_directions": {"x": "[11-2]", "y": "[285]"}, "r²SCAN_lattice_constants_A": [3.305, 3.305, 3.305], "in_series": ["symmetric tilt about [11-2], at 52.2° (the tilt angle, which is 0° on (1-10))"]}, "boundary_energy_J_m2": {"r²SCAN": 1.284, "PBEsol": 1.304, "RPBE": 1.193}, "work_of_separation_J_m2": {"r²SCAN": 4.53, "PBEsol": 4.62, "RPBE": 3.86}, "agreement": "The methods agree on the sign of the boundary's energy, and span 9% of r²SCAN's value. The methods agree on the sign of the work of separation, and span 17% of r²SCAN's value.", "r²SCAN_plain_faces": {"about": "r²SCAN relaxed the perfect crystal's slab, 14 Å thick or more and in its smallest repeat, at the flat cut on this plane that the potential found weakest. Where the grains' planes differ, it's the mean of their two slabs. The work to those faces is the work of that cleaving less the boundary's energy.", "work_of_cleaving_the_perfect_crystal_J_m2": 5.79, "work_of_separation_to_those_faces_J_m2": 4.51}, "r²SCAN_form": {"about": "A bond joins atoms within 3.99 Å. An atom is disturbed if its nearest shells, of twelve or more atoms, lie, as a root mean square, over a tenth of the shortest bond from their places in either grain. A hole's radius is the distance from its middle to the nearest nucleus. Counts are for one boundary.", "excess_volume_A3_per_A2": 0.21, "repeat_in_coincidence_cells": 1, "repeat's_area_A2": 43.0, "the_boundary's_plane_is": "a glide plane", "disturbed_atoms_per_nm2": 32.6, "net_bonds_missing_per_nm2": 4.7, "bonds_cut_in_separation_per_nm2": 55.8, "shortest_distances_A": {"bicrystal": {"Ta–Ta": 2.57}, "bulk": {"Ta–Ta": 2.86}}, "roomiest_hole's_radius_A": {"bicrystal": 2.16, "bulk": 1.85}}, "r²SCAN_sites": {"about": "The 11 most disturbed of the boundary's unlike sites, and then the bulk's.", "columns": ["element", "height_over_the_boundary_A", "in_each_repeat", "bonds", "shortest_bond_A", "mean_bond_A", "voronoi_volume_A3", "bader_charge_e"], "rows": [["Ta", 0.6, 2, 13, 2.57, 3.04, 18.2, -0.11], ["Ta", 0.74, 2, 15, 2.82, 3.22, 20.7, 0.15], ["Ta", 1.86, 2, 13, 2.57, 3.04, 17.8, -0.17], ["Ta", 0.67, 2, 14, 2.79, 3.09, 18.5, 0.0], ["Ta", 2.21, 2, 14, 2.79, 3.11, 19.2, 0.03], ["Ta", 2.94, 2, 13, 2.72, 3.01, 18.0, -0.06], ["Ta", 2.03, 2, 14, 2.78, 3.07, 18.0, -0.06], ["Ta", 4.15, 2, 14, 2.63, 3.06, 17.8, -0.01], ["Ta", 3.54, 2, 14, 2.79, 3.07, 18.6, 0.06], ["Ta", 3.28, 2, 14, 2.79, 3.04, 18.0, 0.05], ["Ta", 4.54, 2, 14, 2.82, 3.04, 18.0, 0.05], ["Ta", "bulk", null, 14, 2.86, 3.05, 18.0, 0.0]]}, "r²SCAN_other_forms": [{"repeat_in_coincidence_cells": 1, "boundary_energy_J_m2": 1.468, "excess_volume_A3_per_A2": 0.22}], "r²SCAN_structure": {"about": "The relaxed bicrystal, in Cartesian Å. One boundary lies at z = 13.22, and the other at about 0.", "cell": [[8.095, 0.0, 0.0], [1.349, 5.312, 0.0], [0.0, 0.0, 26.439]], "atoms": ["Ta 7.70 1.80 0.60", "Ta 2.40 2.64 0.67", "Ta 5.12 3.40 0.74", "Ta 7.62 4.40 1.86", "Ta 2.33 5.16 2.03", "Ta 3.69 0.69 2.21", "Ta 6.32 1.65 2.94", "Ta 1.02 2.40 3.28", "Ta 3.70 3.25 3.54", "Ta 6.35 4.16 4.15", "Ta 9.11 5.00 4.54", "Ta 2.37 0.54 4.87", "Ta 5.04 1.42 5.37", "Ta 7.76 2.27 5.81", "Ta 2.36 3.11 6.14", "Ta 5.06 3.98 6.61", "Ta 7.75 4.85 7.07", "Ta 1.01 0.38 7.41", "Ta 3.73 1.23 7.85", "Ta 6.40 2.12 8.35", "Ta 1.01 2.97 8.68", "Ta 3.77 3.80 9.07", "Ta 6.42 4.71 9.68", "Ta 7.75 0.25 9.94", "Ta 2.45 1.00 10.27", "Ta 5.08 1.96 11.01", "Ta 7.79 2.81 11.19", "Ta 2.50 3.57 11.36", "Ta 5.00 4.56 12.48", "Ta 6.37 0.02 12.55", "Ta 1.07 0.85 12.62", "Ta 1.74 3.51 13.82", "Ta 7.04 2.68 13.89", "Ta 4.32 1.91 13.96", "Ta 1.82 0.91 15.08", "Ta 7.11 0.15 15.25", "Ta 5.76 4.62 15.42", "Ta 3.12 3.66 16.16", "Ta 8.42 2.91 16.50", "Ta 5.74 2.06 16.76", "Ta 3.10 1.15 17.37", "Ta 0.34 0.32 17.76", "Ta 7.07 4.77 18.09", "Ta 4.41 3.89 18.59", "Ta 1.69 3.04 19.03", "Ta 7.08 2.20 19.36", "Ta 4.38 1.33 19.83", "Ta 1.69 0.46 20.29", "Ta 8.43 4.93 20.63", "Ta 5.71 4.08 21.07", "Ta 3.05 3.20 21.57", "Ta 8.43 2.34 21.90", "Ta 5.67 1.51 22.29", "Ta 3.03 0.60 22.90", "Ta 1.70 5.06 23.16", "Ta 7.00 4.31 23.49", "Ta 4.36 3.35 24.23", "Ta 1.66 2.50 24.41", "Ta 6.95 1.74 24.58", "Ta 4.45 0.75 25.70", "Ta 3.08 5.29 25.77", "Ta 8.38 4.46 25.84"]}, "notes_on_the_results": {"doubts": ["In r²SCAN the cleaved cell is spin-polarised."]}, "run_times": ["search for the boundary's low forms, on the learned potential NEP89 (in LAMMPS) and the learned potential PET-MAD, 2 runs: 336 to 723 s each on 16 vCPUs (Intel Xeon).", "r²SCAN relaxation of the bulk, in our DFT code (1 atoms): 16 s on 16 vCPUs (AMD EPYC).", "r²SCAN relaxation of one form of the boundary, with single points of it and of the perfect crystal, in our DFT code, 3 runs (62 to 124 atoms): 668 to 2,064 s each on 16 vCPUs (AMD EPYC 9755, Intel Xeon, Intel Xeon 6975P-C).", "r²SCAN single points of the bicrystal and the perfect crystal, in our DFT code, 2 runs (62 atoms): 1,106 to 1,484 s each on 16 vCPUs (AMD EPYC, Intel Xeon).", "search for the weakest cut, on the learned potential PET-MAD (62 atoms): 52 s on 16 vCPUs (AMD EPYC).", "r²SCAN relaxation and single point of the cleaved cell, in our DFT code, 2 runs (34 to 62 atoms): 1,115 to 5,767 s each on 16 vCPUs (AMD EPYC).", "PBEsol relaxation of the bulk, in our DFT code (1 atoms): 15 s on 16 vCPUs (AMD EPYC).", "PBEsol single points of the bicrystal and the perfect crystal, in our DFT code (62 atoms): 408 s on 16 vCPUs (Intel Xeon).", "PBEsol single point of the cleaved cell, in our DFT code (62 atoms): 1,567 s on 16 vCPUs (Intel Xeon).", "RPBE relaxation of the bulk, in our DFT code (1 atoms): 19 s on 16 vCPUs (AMD EPYC).", "RPBE single points of the bicrystal and the perfect crystal, in our DFT code (62 atoms): 920 s on 16 vCPUs (Intel Xeon).", "RPBE single point of the cleaved cell, in our DFT code (62 atoms): 2,486 s on 16 vCPUs (Intel Xeon).", "search for the perfect crystal's weakest flat cut, on the learned potential PET-MAD (34 atoms): 29 s on 8 vCPUs (AMD EPYC)."]}